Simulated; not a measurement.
{"material": "amorphous Zr₇₀La₃₀ oxide", "nominal_atomic_percent": {"La": 10.53, "O": 64.91, "Zr": 24.56}, "how_its_cells_were_made": "The learned potential PET-MAD-S 1.6 cooled 6 melts of about 98 atoms (starting temperature 3600 to 4200 K) at 79 to 93 K/ps, with its pressure corrected to DFT's, to 45% of their starting temperature, and then to 300 K in a few ps. VASP, in r²SCAN+rVV10 without spin, then relaxed each glass's atoms and volume at 0 K. Springs kept the hot anions from pairing. So fast a quench leaves more disorder than a real glass has, and the composition may really crystallise or unmix.", "cells": 6, "density": {"method": "The volume that VASP's r²SCAN+rVV10 gave after the learned potential's quench.", "known_error": "It was 4% from the measured density (root mean square) in 45 oxide glasses and dense films.", "g_per_cm3": 5.74}, "thermal_conductivity": {"method": "Calculated by the harmonic theory of Allen and Feldman, in r²SCAN+rVV10 without spin, by our plane-wave PAW DFT code. That relaxed each cell's atoms again at its volume, to 0.003 eV/Å, and found its force constants by perturbation theory, at 500 eV and Γ. They were interpolated to 4×4×4 wavevectors, with the long-ranged forces of the Born charges. A mode's diffusivity sums its couplings to the others by the heat flux, and we gave that sum's delta function a Gaussian's standard deviation of 1 to 1.1 meV, which is four spacings of the lower half of the modes. The modes have Bose–Einstein statistics, and the structure is frozen at every temperature. Anharmonicity, the long free paths of sound waves, any electrons' heat and a film's interfaces are left out.", "known_error": "It usually reads low, and it failed its check on films. For about 55 bulk oxide glasses at room temperature, it gave a median 0.8 of the measured value, and 0.65 to 1.1 for eight in ten. About a quarter of those were measured as diffusivities, which we multiplied by our own heat capacities. For 19 oxide and nitride films the median was 0.8 too, but that range was 0.5 to 1.6, and it predicted the changes between one laboratory's films no better than assuming none. In–Zn and In–Ga–Zn oxides read 0.45 to 0.75, and no oxide of Hf or Zr could be checked. Other temperatures are nearly unchecked, and the cold values can be much lower still, as Si₃N₄'s was at 100 K.", "numerical_tests": "In tests on three to fourteen oxide cells each, other k-points, a higher cutoff or HSE06 moved the value at 300 K by under 2%. Twice the atoms moved Al₂O₃'s by 2%, and SiO₂'s by −1 ± 8%. VASP's force constants, with our own sum, agreed within 3% in two cells.", "cautions": ["Some of these results are doubtful; see the notes after them."], "at_300_k_w_per_m_k": 0.886, "its_standard_error_over_the_cells": 0.02, "by_cell_at_300_k_w_per_m_k": {"1": 0.829, "2": 0.885, "3": 0.901, "4": 0.946, "5": 0.867, "6": 0.887}, "thermal_diffusivity_at_300_k_mm2_per_s": 0.373, "by_temperature_w_per_m_k": {"100 K": 0.45, "150 K": 0.625, "200 K": 0.747, "250 K": 0.829, "300 K": 0.886, "400 K": 0.953, "500 K": 0.99, "600 K": 1.01}, "notes_on_the_results": {"cautions": ["In cell 3, some interpolated modes away from Γ are imaginary, and are left out."]}}, "minimum_thermal_conductivity": {"method": "Cahill and Pohl's formula, for comparison, with the speeds of sound from Voigt's averages of VASP's r²SCAN+rVV10 elastic constants. For those a learned potential proposed how the ions follow a strain.", "known_error": "For about 75 oxides and nitrides, the value at 300 K was a median 1.0 times the measured one, and 0.7 to 1.6 for eight in ten. Such cells' Young's moduli average about a fifth under the measured ones, so the speeds are probably a tenth low.", "longitudinal_and_transverse_speeds_km_per_s": [5.44, 2.77], "at_300_k_w_per_m_k": 0.94, "at_high_temperature_w_per_m_k": 1.1}, "thermodynamics": {"method": "Our harmonic sums over the same r²SCAN+rVV10 modes of our DFT code, at constant volume.", "known_error": "They weren't checked against measurements. They leave out anharmonicity, expansion, the glass transition and the configurational entropy.", "heat_capacity_j_per_g_k": {"100 K": 0.175, "150 K": 0.265, "200 K": 0.332, "250 K": 0.38, "300 K": 0.414, "400 K": 0.455, "500 K": 0.478, "600 K": 0.492}, "vibrational_entropy_at_300_k_j_per_k_and_mole_of_atoms": 21.0, "zero_point_energy_mev_per_atom": 62.6}, "vibrations": {"method": "Our sums over the same harmonic r²SCAN+rVV10 modes and Allen–Feldman diffusivities of our DFT code, with the cells pooled. A participation ratio is 1 where all atoms share a mode's energy equally.", "known_error": "They weren't checked against measurements. In four cells of various glasses, VASP's wavenumbers agreed within about 5 cm⁻¹ (root mean square). So small a cell describes the lowest band poorly, and overstates a localised mode's participation ratio.", "columns": ["per cent of the modes", "their mean diffusivity in mm²/s", "per cent of the conductivity at 300 K", "their mean participation ratio at Γ", "per cent of the infrared intensity at Γ, by the Born charges of every cell"], "by_wavenumber_per_cm": {"0 to 50": [1.8, 0.885, 5.4, 0.16, 0.2], "50 to 100": [7.5, 0.539, 13.7, 0.22, 1.2], "100 to 150": [10.1, 0.452, 15.2, 0.3, 3.0], "150 to 200": [9.5, 0.414, 12.6, 0.39, 5.0], "200 to 250": [9.5, 0.361, 10.6, 0.43, 9.1], "250 to 300": [9.1, 0.336, 9.0, 0.43, 12.9], "300 to 350": [8.5, 0.315, 7.5, 0.41, 14.6], "350 to 400": [8.0, 0.311, 6.5, 0.39, 17.3], "400 to 450": [7.5, 0.307, 5.6, 0.36, 12.8], "450 to 500": [7.4, 0.297, 4.9, 0.33, 8.7], "500 to 550": [6.4, 0.286, 3.8, 0.31, 6.3], "550 to 600": [4.5, 0.256, 2.2, 0.3, 3.9], "600 to 650": [2.5, 0.227, 1.0, 0.29, 1.6], "650 to 700": [3.4, 0.234, 1.2, 0.25, 1.1], "700 to 750": [2.9, 0.185, 0.7, 0.17, 1.4], "750 to 800": [1.2, 0.077, 0.1, 0.08, 0.6], "800 to 850": [0.3, 0.048, 0.0, 0.03, 0.2]}}, "dielectric_response": {"method": "Perturbation theory in r²SCAN+rVV10 by our DFT code, on a shifted 2×2×2 mesh, with the ions' part from the harmonic modes at Γ. One soft mode can dominate that part in a cell, so these are medians over every cell.", "known_error": "These weren't themselves checked against measurements. In 356 oxide cells both constants were a median 2% above those of a method in VASP, whose static constant erred by about 25% against measured oxides. That one was 1.6 to 1.8 times too high for five of nine films with much La or Zr, and only 0.4 to 0.6 of the four highest measured constants, those of Nb₂O₅, SrTa₂O₆, LaLuO₃ and a bismuth borate.", "electronic_dielectric_constant": 4.51, "static_dielectric_constant": 26.5, "mean_born_charges_e": {"La": 4.29, "O": -2.62, "Zr": 5.08}}, "run_times": ["r²SCAN+rVV10 relaxation, perturbation theory with a field and Allen–Feldman sums in our DFT code, 6 runs (97 to 102 atoms): 518 to 652 s each on 16 vCPUs (AMD EPYC)."]}